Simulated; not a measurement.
{"formula": "Ce7Ni3", "space_group": "P6_3mc", "property": "a calculation that gave no result", "of": "relaxed structure and ground state", "method": {"name": "r²SCAN0", "program": "dft", "in_general": "The crystal is relaxed with density functional theory in a plane-wave PAW code, using r²SCAN0, a hybrid of r²SCAN with a quarter of exact exchange, with spin. DFT starts from a learned potential's guess (PET-MAD or PET-OMat) where that lies near the starting structure, and from the starting structure too where the guess goes far. A few collinear magnetic orders are tried wherever a moment survives, and the relaxation keeps the starting symmetry unless such an order lowers it. All this is at 0 K, for perfectly ordered crystals, without zero-point energy, spin–orbit coupling, a Hubbard U or long-range dispersion forces. Here r²SCAN relaxes each crystal first and searches its magnetic orders. r²SCAN0 then relaxes it again on a coarser k-mesh, and its energy is corrected to the usual mesh by the change that r²SCAN shows between the two. In HSE06, where we tested it, that leaves an error of about 2 meV per atom in an insulator, and up to 20 in a metal. Where both functionals give a crystal no moments and a gap of over 0.15 eV, and r²SCAN shows that the coarser mesh displaces its structure, that is corrected in the same way."}, "notes": ["Its times may leave out other runs that it had begun."], "structure": {"relaxed_in": null, "starting_structure": "a measured one from the Crystallography Open Database", "before_relaxation": {"space_group": "P6_3mc", "cell": {"a": 9.92, "c": 6.33}, "sites": [["Ce", "2b", "1/3", "2/3", 0], ["Ce", "6c", 0.125, 0.875, 0.2112], ["Ce", "6c", 0.4609, 0.5391, 0.5123], ["Ni", "6c", 0.1882, 0.8118, 0.7608]]}}, "notes_on_the_results": {"notes": ["The electrons did not reach self-consistency."]}, "run_times": {"this_calculation": ["r²SCAN single point, with its SCF unconverged, 2 runs (20 atoms, 36 k-points, spin-polarised): 12 to 13 min each on 4 vCPUs (AMD EPYC).", "r²SCAN single point, with its SCF unconverged, 22 runs (20 atoms, 96 k-points, spin-polarised, light settings): 6.4 to 36 min each on 16 vCPUs, summing to 5.0 h.", "r²SCAN single point, 54 runs (spin-polarised): from 2.5 min to 63 min (both of those: 20 atoms, 96 k-points, light settings) on 16 vCPUs, summing to 17 h.", "r²SCAN single point (20 atoms, 96 k-points, light settings): 2.2 min on 4 vCPUs (AMD EPYC).", "r²SCAN single point, 24 runs (20 atoms, 96 k-points, spin-polarised, light settings): 11 to 82 min each on 32 vCPUs, summing to 11 h.", "r²SCAN relaxation, 4 runs (20 atoms, spin-polarised): from 23 min (45 k-points, 5 steps) to 67 min (96 k-points, 5 steps) on 16 vCPUs, summing to 2.3 h.", "r²SCAN relaxation, 3 runs (20 atoms, spin-polarised): from 44 min (96 k-points, 5 steps) to 2.0 h (175 k-points, 11 steps) on 32 vCPUs (AMD EPYC), summing to 4.4 h.", "r²SCAN relaxation, with its SCF unconverged, 5 runs (20 atoms, spin-polarised): from 5.7 min (45 k-points) to 14 min (96 k-points) on 16 vCPUs, summing to 49 min.", "r²SCAN single point, stopped by an error (20 atoms, 96 k-points, spin-polarised, light settings): 9.1 min on 16 vCPUs (AMD EPYC).", "r²SCAN0 single point, with its SCF unconverged, 6 runs (20 atoms, 36 k-points, spin-polarised): 3.0 to 23 min each on 32 vCPUs (AMD EPYC), summing to 74 min.", "PBEsol+U single point, with its SCF unconverged, 11 runs (20 atoms, 12 k-points, spin-polarised): 8.0 to 19 min each on 4 vCPUs (AMD EPYC), summing to 2.4 h.", "PBEsol+U single point, with its SCF unconverged, 3 runs (20 atoms, 12 k-points, spin-polarised): 31 to 54 min each on 16 vCPUs, summing to 1.9 h.", "PBEsol+U single point, 2 runs (20 atoms, 12 k-points, spin-polarised): 11 to 37 min each on 16 vCPUs (Intel Xeon).", "PBEsol+U single point, 3 runs (20 atoms, 12 k-points, spin-polarised): 57 s to 16 min each on 4 vCPUs (AMD EPYC), summing to 18 min.", "PBEsol+U search for the lowest filling of the orbitals (20 atoms, 12 k-points, spin-polarised, light settings): 8.1 min on 16 vCPUs (AMD EPYC).", "PBEsol+U search for the lowest filling of the orbitals (20 atoms, 12 k-points, spin-polarised, light settings): 40 min on 4 vCPUs (AMD EPYC).", "r²SCAN0 single point (20 atoms, 36 k-points, spin-polarised): 2.7 h on 32 vCPUs (Intel Xeon).", "Together these used 1080 vCPU-hours."]}}